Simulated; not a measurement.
{"formula": "PdP2", "space_group": "C2/c", "property": "electronic permittivity and Born charges", "method": {"name": "HSE06 perturbation theory, with the ions held, on the structure from r²SCAN", "program": "dft", "known_error": "In our tests of HSE06 on 19 crystals without moments, the electronic permittivity was typically 2% from the measured one, and at worst 35% too low."}, "notes": ["The indices and the reflectance, at normal incidence, hold well below the gap and above the vibrations, and the polarisability is by Clausius and Mossotti's relation. A single permittivity is a mean over directions, and the single index and the reflectance follow from the mean electronic permittivity. The principal indices are listed lowest first, and the birefringence is their spread.", "Tensors have x along a and y in the plane of a and b, and a Born tensor is that of the atom at its site's listed position, with a row for each direction of the field.", "The structure's stability wasn't tested in HSE06."], "caution": "Some of these results are doubtful; see the notes after them.", "values": {"electronic_permittivity": 15.4, "refractive_index": 3.93, "principal_refractive_indices": [3.773, 3.999, 4.014], "birefringence": 0.241, "reflectance_below_the_gap": 0.353, "electronic_polarisability_Å3_per_formula_unit": 10.0, "electronic_permittivity_tensor": [[15.6, 0, -0.7], [0, 16.1, 0], [-0.7, 0, 14.6]], "born_charges_e": [{"site": "Pd", "mean": -1.33, "tensor": [[-0.76, -0.02, 0.51], [0.27, -1.76, 0.42], [0.81, -0.18, -1.47]]}, {"site": "P", "mean": 0.67, "tensor": [[0.38, -0.15, -0.26], [-0.13, 0.88, 0.71], [-0.41, 0.81, 0.73]]}]}, "structure": {"cell": {"a": 6.895, "b": 5.864, "c": 5.887, "beta": 121.67}, "sites": [["Pd", "4c", 0.25, 0.25, 0], ["P", "8f", 0.1862, 0.1241, 0.334]], "relaxed_in": "r²SCAN", "starting_structure": "a calculated one from the Materials Project"}, "ground_state": {"method": "r²SCAN", "program": "dft", "energy_above_hull_meV_per_atom": 0, "magnetic_order": "none"}, "notes_on_the_results": {"notes": ["Where the gap without exact exchange is narrow or closed, as it is here, HSE06's electronic permittivity can be far off.", "The remaining notes are on the crystal's structure and ground state.", "At its size, the gap in r²SCAN is typically 20 to 40% too narrow, by our tests, and can be under half the real one."]}, "run_times": {"this_property": ["HSE06 single point (6 atoms, 75 k-points): 16 s on 16 vCPUs (AMD EPYC).", "HSE06 DFPT permittivity and Born charges with their ground state (6 atoms, 75 k-points): 5.1 min on 16 vCPUs (AMD EPYC).", "HSE06 DFPT permittivity and Born charges with their ground state (6 atoms, 288 k-points, 1,200-point k-mesh for the field's response in a reduced basis, 3×3×3 k-mesh for the exact exchange in that response): 8.7 min on 32 vCPUs (AMD EPYC).", "Together these used 6.1 vCPU-hours."]}}